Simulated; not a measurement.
{"formula": "Sr3SiO", "space_group": "Pnma", "property": "point defect", "of": {"defect": "Dy on Sr's site", "site": ["Sr", "4c", 0.0069, 0.25, 0.0559]}, "method": {"name": "r²SCAN+rVV10 supercell at one k-point, searched from several starting structures in PBEsol, corrected for its size, and set against HSE06's band edges, with the 4f electrons of Dy held in the core, as many as Dy³⁺ has", "program": "VASP 6.6.1, with our DFT code for the band edges and the permittivity, and pydefect 0.10.1 for the correction", "known_error": "This sort of defect wasn't checked systematically, but donors' levels deeper than 0.1 eV were 0.4 eV from measured ones on average, and anion vacancies' 0.6 eV; any level at which the 4f shell of Dy gains or loses an electron is missing, and so is any charge that needs one; formation energies were 0.5 eV off for Schottky and Frenkel pairs, nearly all in halides, and a like calculation of neutral oxygen vacancies was 0.8 eV off."}, "notes": ["Charges from +1 to −1 were calculated, in a supercell of 60 atoms whose images lie 10.0 Å apart. There, at one mean-value k-point, away from Γ, VASP relaxed eight defect structures with PBEsol, and then, with r²SCAN+rVV10, the best at each charge that the defect held. A relaxation stops, often at its first step in the second functional, once it is predicted to gain under 4 meV more in the first or 8 meV in the second, and that gain is counted. One that runs out of steps may have up to 50 meV left. The size correction (after Kumagai and Oba) uses a static permittivity of 24 to 28 by axis, from our DFT code's perturbation theory with r²SCAN. That functional gives this crystal a direct gap of only 0.50 eV, so the permittivity is a rough one, from a coarse k-mesh that avoids the points of high symmetry. Of two sites it is on the one that is lowest at a charge of +1, by 0.02 eV in PBEsol. Its other charges were started only there, and on another site its levels may differ.", "O₂ is taken as no richer than at 1000 K and 1 bar, and all else is at 0 K.", "Only the nearest neighbours are listed, so longer bonds may be left out."], "caution": "Some of these results are doubtful; see the notes after them.", "structure": {"cell": {"a": 7.099, "b": 10.046, "c": 7.103}, "sites": [["Sr", "4c", 0.0069, 0.25, 0.0559], ["Sr", "8d", 0.2237, 0.0289, 0.7234], ["Si", "4c", 0.4811, 0.25, -0.0042], ["O", "4a", 0, 0, 0]], "relaxed_in": "r²SCAN+rVV10", "starting_structure": "a measured one from the Crystallography Open Database"}, "values": {"host_band_gap_eV": 0.7, "stable_charges": [1, 0], "transition_levels": [{"charges": "+1/0", "above_valence_band_eV": 0.7, "below_conduction_band_eV": 0.01, "kind": "shallow donor"}], "formation_energy_with_fermi_level_at_valence_band_top_eV": {"+1": 0.07, "0": 0.77}, "formation_energy_with_fermi_level_in_mid_gap_eV": 0.43, "growth_for_these_energies": {"favours_the_defect": "most", "chemical_potentials_from_elements_at_0_K_eV": {"Dy": -0.62, "Sr": 0.0}, "in_equilibrium_with": ["elemental Sr", "solid Sr₂Si from the Materials Project", "solid SrDy₂O₄ from the Materials Project"]}}, "ground_state": {"method": "r²SCAN+rVV10", "program": "our DFT code", "energy_above_hull_meV_per_atom": 0, "magnetic_order": "none"}, "notes_on_the_results": {"notes": ["Aligned by the mean electrostatic potential, HSE06's valence-band top lies 0.18 eV below r²SCAN+rVV10's, and its conduction-band bottom 0.06 eV above r²SCAN+rVV10's, whose gap is 0.47 eV with the supercell's settings. Unless it is said below, a deep level stays put while those edges move, so its depth changes by that edge's shift.", "The level (+1/0) is shallow: no deeper state of its electron was found by a search that began in PBEsol, and a hydrogen-like model with a calculated band mass of 0.23 free-electron masses binds it by under 0.01 eV.", "At a charge of +1, it has 2 O at 2.29 Å and 2 Si at 2.96 to 3.09 Å, where Sr had 2 O at 2.54 Å and 2 Si at 3.19 to 3.39 Å.", "The 4f electrons of Dy are held in the core, so any band edge, level or trapping that they would bring is left out. At a charge of −1 the extra electrons spread widely from each of the search's usual starting structures that settled in PBEsol, whose conduction band lies too low. So three distorted starting structures were relaxed again at a k-point where that band lies 0.38 eV higher. None gave a settled structure with those electrons localised in the gap. A DX centre isn't ruled out.", "With the Fermi level at the valence-band top, the formation energy is 2.08 eV at a charge of −1. By these runs that charge is never stable, and in a larger cell the defect may not keep it.", "The remaining notes are on the crystal's structure and ground state.", "In r²SCAN+rVV10, a gap as narrow as this crystal's is often half the real one, or less."]}, "run_times": {"this_property": ["Our DFT code, r²SCAN single point, 2 runs (20 atoms): 13 s (24 k-points) and 24 s (72 k-points) on 4 vCPUs (AMD EPYC).", "Our DFT code, r²SCAN single point with band energies (20 atoms, 54 k-points, bands at 74 k-points): 15 s on 16 vCPUs (AMD EPYC).", "Our DFT code, r²SCAN single point with band energies, 2 runs (20 atoms): 17 s (54 k-points, bands at 5 k-points) and 17 s (32 k-points, bands at 4 k-points) on 4 vCPUs (AMD EPYC).", "Our DFT code, HSE06 single point (20 atoms, 32 k-points): 62 s on 32 vCPUs (AMD EPYC).", "Our DFT code, r²SCAN DFPT permittivity and Born charges with their ground state (20 atoms, 3×3×3 k-mesh): 3.2 min on 16 vCPUs (AMD EPYC).", "Our DFT code, r²SCAN DFPT Γ-point phonons with their ground state (20 atoms, 3×3×3 k-mesh): 28 min on 16 vCPUs (AMD EPYC).", "pydefect, finite-size charge corrections, 8 runs: 2 to 4 s each on 4 vCPUs (AMD EPYC), summing to 20 s.", "Its runs, timed or not, include those on the perfect crystal, and any on an element, but not those behind its hull of competing phases."]}}